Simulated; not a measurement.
{"formula": "C4H14Cl2NO8Sm", "space_group": "P2_1", "property": "Bader charges", "method": {"name": "r²SCAN+rVV10, with Bader's analysis of the density", "program": "our DFT code", "known_error": "In our tests on ten compounds of lanthanides with 4f in the core, our DFT code's charge on the lanthanide was 0.03 to 0.08 e higher than VASP's, and no other element's differed by more."}, "notes": ["Sites are numbered by element in the order of the structure's list, and are given only where an element's atoms differ by 0.05 e or more.", "A Bader charge is not an oxidation state: in a salt it's usually smaller, and in an alloy it also counts how the atoms share the space.", "Our own script averages the atoms' charges, and gives any maximum of the density on a bond between two like atoms of a non-metal or metalloid to those atoms.", "The remaining notes are on the crystal's structure and ground state.", "Sm is calculated as trivalent, with its 4f electrons held in the core, so their moment and levels are left out. Its PAW file is pslibrary's, regenerated with an added f projector that was set by agreement with VASP.", "Sm's empty 4f level may really lie below the conduction band, and narrow the gap.", "The gap in r²SCAN+rVV10 is usually too narrow, unless a real 4f level lies inside it."], "values": {"mean_charges_e": {"N": -1.13, "H": 0.48, "Sm": 2.38, "C": 0.95, "O": -1.28, "Cl": -0.75}, "charges_of_unlike_sites_e": {"H1": 0.48, "H2": 0.49, "H3": 0.09, "H4": 0.61, "H5": 0.61, "H6": 0.61, "H7": 0.49, "H8": 0.62, "H9": 0.07, "H10": 0.62, "H11": 0.62, "H12": 0.62, "H13": 0.12, "H14": 0.64, "C1": 0.3, "C2": -0.03, "C3": 1.78, "C4": 1.74, "O1": -1.27, "O2": -1.26, "O3": -1.25, "O4": -1.27, "O5": -1.28, "O6": -1.3, "O7": -1.31, "O8": -1.3}, "mean_basin_volumes_Å3": {"N": 12.2, "H": 3.1, "Sm": 14.8, "C": 6.3, "O": 16.4, "Cl": 35.7}}, "structure": {"cell": {"a": 9.019, "b": 7.321, "c": 9.201, "beta": 91.35}, "sites": [["N", "2a", 0.156, 0.0162, 0.2838], ["H", "2a", 0.0613, 0.0211, 0.2182], ["H", "2a", 0.1228, 1.0145, 0.3903], ["H", "2a", 0.1569, 0.7349, 0.2577], ["H", "2a", 0.1667, 0.4221, 0.2597], ["H", "2a", 0.1839, 0.7203, 0.6525], ["H", "2a", 0.1706, 0.0345, 0.6852], ["H", "2a", 0.2212, 0.1289, 0.2672], ["H", "2a", 0.2194, 0.4095, 0.0978], ["H", "2a", 0.2066, 0.8813, 0.0184], ["H", "2a", 0.2443, 0.5835, 0.7702], ["H", "2a", 0.2391, 0.3486, 0.4854], ["H", "2a", 0.2331, 0.1751, 0.7984], ["H", "2a", 0.3402, 0.7175, 0.068], ["H", "2a", 0.3837, 0.2609, 0.5584], ["Sm", "2a", 0.4837, 0.8846, 0.717], ["C", "2a", 0.2376, 0.8458, 0.2499], ["C", "2a", 0.2967, 0.8516, 0.0969], ["C", "2a", 0.3575, 0.8114, 0.3666], ["C", "2a", 0.4191, 0.9905, 0.0764], ["O", "2a", 0.254, 0.4043, 0.2001], ["O", "2a", 0.2617, 0.073, 0.7361], ["O", "2a", 0.2747, 0.6768, 0.7004], ["O", "2a", 0.3426, 0.3178, 0.4703], ["O", "2a", 0.3534, 0.9016, 0.4813], ["O", "2a", 0.4483, 0.0998, 0.1791], ["O", "2a", 0.4517, 0.6895, 0.3388], ["O", "2a", 0.4849, 0.9897, 0.9577], ["Cl", "2a", 0.0088, 0.3976, 0.425], ["Cl", "2a", 0.1253, 0.3962, 0.8969]], "relaxed_in": "r²SCAN+rVV10", "starting_structure": "a measured one from the Crystallography Open Database"}, "ground_state": {"method": "r²SCAN+rVV10", "program": "our DFT code", "energy_above_hull_meV_per_atom": 59, "magnetic_order_without_4f_moments": "none"}, "notes_on_the_results": {"notes": ["The basins leave out 2% of the cell, where the density is under 0.001 electrons per bohr³.", "The remaining notes are on the crystal's structure and ground state.", "Its volume ends 5% smaller than in the measured structure from which it began. The calculation leaves out thermal and zero-point expansion."]}, "run_times": {"this_property": ["Our DFT code, r²SCAN+rVV10 single point with Bader charges (60 atoms, 75 k-points): 53 s on 16 vCPUs (AMD EPYC)."]}}